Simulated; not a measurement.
{"formula": "NiPt3Sn", "space_group": "Pnma", "property": "plasma frequency and Fermi velocity", "method": {"name": "r²SCAN", "program": "The DFT code and BoltzTraP2 26.3.1", "known_error": "In our tests on 28 metals, its plasma frequencies missed the measured ones by 13% in the median and were mostly too high, most of all in the magnets Fe and FeSn, at 1.7 and 2.6 times the measured."}, "notes": ["BoltzTraP2 interpolated the bands from 5593 irreducible k-points. The sums over the Fermi surface are at 300 K, without spin–orbit coupling. The plasma frequency is Drude's, unscreened. All electrons are taken to have one mean free path λ, which isn't calculated. Correlations that make electrons heavier are left out.", "These are the figures of the magnetic order that is given, and can change much with that order.", "The remaining notes are on the crystal's structure and ground state.", "r²SCAN can give a metal moments that are too large, or that the real one lacks, and can choose the wrong order."], "caution": "The crystal's structure or ground state is in some doubt; see the notes after the results.", "values": {"plasma_frequency_eV": 2.95, "rms_fermi_velocity_1e5_m_per_s": 2.93, "resistivity_times_mean_free_path_1e-16_ohm_m2": 21.2, "lowest_plasma_frequency_eV": 2.28, "highest_plasma_frequency_eV": 3.33, "resistivity_times_mean_free_path_along_best_axis_1e-16_ohm_m2": 16.4, "resistivity_times_mean_free_path_along_worst_axis_1e-16_ohm_m2": 26.0, "spin_polarisation_of_current_percent": 55}, "structure": {"cell": {"a": 5.59, "b": 3.972, "c": 13.859}, "sites": [["Ni", "4c", 0.1227, 0.25, 0.0482], ["Pt", "4c", 0.093, 0.25, 0.8608], ["Pt", "4c", 0.1527, 0.25, 0.4575], ["Pt", "4c", 0.168, 0.25, 0.2411], ["Sn", "4c", 0.0868, 0.25, 0.6483]], "relaxed_in": "r²SCAN", "starting_structure": "a calculated one from the Alexandria database"}, "ground_state": {"method": "r²SCAN", "program": "dft", "energy_above_hull_meV_per_atom": 41, "magnetic_order": "ferromagnetic", "kind_of_order_is_decided_in_this_method": false}, "notes_on_the_results": {"notes": ["The plasma frequency is 3.33 eV along c, 3.13 along b and 2.28 along a, with a root mean square of 2.95.", "The resistivity times λ is 16.4 × 10⁻¹⁶ Ω m² along b, 23.8 along c and 26.0 along a, with a harmonic mean of 21.2.", "The mean plasma frequency is 2.60 eV for the majority spin and 1.40 eV for the minority spin, which add in squares. In these sums the two spins have 0.16 and 0.44 states per eV and atom, with root-mean-square velocities of 4.97 and 1.63 × 10⁵ m/s. With one relaxation time, the current's spin polarisation is 55%, in favour of the majority spin.", "The remaining notes are on the crystal's structure and ground state.", "The magnetic order is undecided, since the lowest states are too close to rank with confidence.", "A non-collinear magnetic order, of which none was calculated, is likely to be lower."]}, "run_times": {"this_property": ["r²SCAN single point with band energies, 47 runs (20 atoms, 320 k-points, spin-polarised): from 77 s to 5.0 min (both of those: bands at 266 k-points) on 16 vCPUs, summing to 2.1 h.", "BoltzTraP2, band interpolation and Boltzmann transport, 5 runs (20 atoms): from 6 s (22 bands, 56 irreducible k-points) to 32 s (24 bands, 2,125 irreducible k-points) on 4 vCPUs (Intel Xeon), summing to 68 s.", "BoltzTraP2, band interpolation and Boltzmann transport (20 atoms, 24 bands, 5,593 irreducible k-points): 1.9 min on 32 vCPUs (AMD EPYC).", "Together these used 35 vCPU-hours."]}}